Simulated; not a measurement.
{"material": "amorphous Hf₅₁La₄₀Y₉ oxide", "family": "amorphous high-κ oxides", "design": {"base": "Hf", "second": "La", "second_percent": 40, "third": "Y", "third_percent": 9, "fourth": null, "fourth_percent": 0, "nitrogen": 0}, "nominal_atomic_percent": {"Hf": 18.51, "La": 14.52, "O": 63.7, "Y": 3.27}, "method": "One cell of this glass, which learned potentials quenched from the melt and DFT then relaxed. One cell's values scatter about the glass's. Springs kept the hot anions from pairing. So fast a quench leaves more disorder than a real glass has, and the composition may really crystallise or unmix. VASP then calculated the cells in r²SCAN+rVV10 at one k-point, without spin. A cell counts as relaxed if no force is over 0.15 eV/Å. A learned potential proposes how the ions follow a strain or a field, and directions in which it slides are pinned. That can leave one cell's modulus a fifth too high. The moduli are Voigt's averages, an upper bound. Neighbours are counted within 1.32 times the cation's usual distance to its three nearest anions, and their means are over the cations. The mean bond length averages each kind of bond's median. The formation energy is from the elements' crystals and molecules, whose runs had their own cutoff and k-meshes, with no correction. The electrons' responses are plain r²SCAN's. The spectrum is of independent electrons on a finer mesh, with the empty bands raised by HSE06's shift. Tauc's line is fitted where α is 30,000 to 200,000 per cm, and no gap is given where it ends well below the cells' lowest transitions. The index is at 633 nm, from ε∞ in a finite field, with that spectrum's dispersion.", "check_against_measurements": {"summary": "Against measurements on dense films and bulk glasses of oxides and oxynitrides, this method's mean error, and its root-mean-square error in a change, were: density 1% low and 5% (45 cases); Young's modulus 18% low and 21% (29 cases); index 1% high and 3% (34 cases); dielectric constant κ 3% low and 37% (76 cases); Tauc gap 13% low and 23% (31 cases, and 1 with no value). Over amorphous materials of all sorts, they were 1% high and 2% for 50 bond lengths, and 1% high and 13% for 53 coordination numbers. No formation energy or thermal conductivity was compared.", "properties": {"density": {"bar": "met", "least_change_taken_as_resolved": "12%"}, "Young's modulus": {"bar": "missed, with an error in a change of 21% (23% among films), against a bar of 11% and 64% for predicting no change", "least_change_taken_as_resolved": "26%"}, "refractive index": {"bar": "missed, with an error in a change of 4.1% among films, against a bar of 3.5% and 19% for predicting no change", "least_change_taken_as_resolved": "7%"}, "dielectric constant κ": {"bar": "missed, with an error in a change of 37% (45% among films), against a bar of 15% and 90% for predicting no change", "least_change_taken_as_resolved": "57%"}, "Tauc gap": {"bar": "missed, with an error in a change of 23%, against a bar of 9% and 39% for predicting no change", "least_change_taken_as_resolved": "26%"}, "mean bond length": {"bar": "missed, with an error in a change of 2.7% among films, against a bar of 2% and 22% for predicting no change", "least_change_taken_as_resolved": "4%"}, "mean coordination number": {"bar": "missed, with an error in a change of 13% (15% among films), against a bar of 10% and 69% for predicting no change", "least_change_taken_as_resolved": "17%"}}}, "known_limit": "In the comparison with measurements, five of nine films with much La or Zr had a calculated κ of 1.6 to 1.8 times the measured one, though two of LaLuO₃ had a third too little. So a rise in κ that comes from adding either may not be real.", "atoms_in_the_cell": {"Hf": 18, "La": 14, "O": 63, "Y": 4}, "density_g_per_cm3": 7.725, "youngs_modulus_gpa": 117.661, "mean_coordination": 6.472, "mean_bond_length_angstrom": 2.279, "formation_energy_ev_per_atom": -3.768, "bulk_modulus_gpa": 99.212, "shear_modulus_gpa": 45.173, "failures": [], "structure_from_the_learned_potential": {"cubic_cell_side_angstrom": 11.212, "positions_angstrom": {"Hf": [[9.375, 8.515, 4.826], [1.538, 3.433, 5.07], [4.436, 6.591, 0.647], [10.08, 3.914, 0.306], [7.479, 6.819, 10.859], [0.829, 6.584, 4.391], [7.797, 9.313, 1.936], [2.421, 9.04, 1.665], [1.655, 5.18, 1.442], [1.929, 1.539, 1.085], [8.637, 10.746, 7.224], [8.102, 1.53, 1.52], [7.253, 10.728, 10.259], [1.588, 8.599, 6.968], [1.999, 6.899, 9.731], [9.56, 7.777, 8.54], [11.181, 4.664, 7.721], [9.078, 2.386, 8.786]], "La": [[4.989, 7.602, 4.29], [2.512, 3.106, 9.442], [7.654, 5.16, 6.973], [3.08, 10.463, 9.729], [5.774, 8.33, 8.181], [5.559, 1.424, 7.574], [3.714, 5.42, 6.946], [6.735, 11.093, 4.61], [10.76, 10.896, 10.548], [9.363, 2.485, 4.931], [10.53, 7.525, 1.325], [3.209, 0.198, 4.529], [7.946, 5.233, 2.796], [5.928, 3.712, 10.498]], "O": [[0.546, 5.073, 5.776], [9.725, 10.521, 5.391], [5.598, 6.656, 6.597], [7.338, 3.436, 8.611], [9.727, 6.006, 7.542], [7.644, 6.974, 8.752], [8.759, 0.838, 3.282], [5.115, 1.39, 5.337], [8.105, 7.311, 1.63], [1.289, 3.013, 7.134], [10.703, 3.71, 9.49], [3.122, 5.414, 10.806], [3.451, 3.773, 5.235], [9.079, 3.196, 1.998], [9.278, 2.025, 10.875], [5.875, 5.455, 3.874], [7.43, 8.679, 3.982], [1.691, 10.057, 3.206], [4.237, 8.043, 2.086], [2.548, 7.15, 5.488], [4.586, 3.725, 8.483], [10.021, 6.804, 3.898], [5.5, 6.822, 10.093], [4.73, 9.827, 4.543], [1.353, 4.64, 3.461], [0.783, 9.283, 0.476], [7.714, 0.804, 8.744], [1.501, 1.022, 10.356], [8.242, 4.371, 4.915], [7.964, 1.294, 6.215], [3.929, 2.308, 11.141], [6.469, 10.812, 2.216], [6.18, 5.558, 0.912], [5.422, 10.495, 9.433], [3.624, 5.196, 2.052], [9.671, 3.409, 7.115], [9.427, 7.561, 10.507], [6.967, 8.902, 0.01], [8.444, 4.936, 11.001], [10.685, 5.206, 1.703], [8.771, 8.581, 6.777], [3.203, 1.021, 8.099], [8.674, 10.794, 0.681], [0.192, 0.829, 1.583], [8.849, 9.779, 9.106], [0.123, 8.135, 5.599], [9.705, 9.338, 2.844], [6.331, 2.555, 2.251], [10.233, 0.8, 8.103], [3.163, 10.879, 0.964], [1.86, 5.291, 8.433], [0.711, 1.591, 4.806], [0.751, 6.266, 11.094], [6.644, 1.275, 11.157], [3.178, 7.954, 8.144], [3.268, 1.905, 2.659], [1.176, 3.386, 0.624], [1.924, 10.326, 6.067], [1.496, 7.184, 2.49], [1.13, 10.084, 8.504], [6.672, 10.281, 6.913], [3.105, 8.112, 10.977], [0.439, 7.598, 8.474]], "Y": [[1.09, 0.734, 7.261], [10.938, 11.057, 3.459], [4.965, 0.954, 1.354], [4.681, 3.759, 3.343]]}}, "structure_relaxed_by_dft": {"cubic_cell_side_angstrom": 11.192, "positions_angstrom": {"Hf": [[9.352, 8.496, 4.813], [1.547, 3.433, 5.067], [4.425, 6.593, 0.642], [10.105, 3.899, 0.318], [7.473, 6.812, 10.847], [0.809, 6.558, 4.374], [7.778, 9.297, 1.935], [2.422, 9.026, 1.658], [1.66, 5.172, 1.438], [1.918, 1.515, 1.084], [8.62, 10.733, 7.214], [8.098, 1.526, 1.515], [7.233, 10.708, 10.245], [1.573, 8.567, 6.938], [1.979, 6.879, 9.711], [9.528, 7.759, 8.517], [11.151, 4.67, 7.705], [9.06, 2.39, 8.786]], "La": [[4.988, 7.583, 4.282], [2.481, 3.093, 9.425], [7.625, 5.132, 6.949], [3.07, 10.41, 9.695], [5.789, 8.325, 8.155], [5.558, 1.438, 7.573], [3.721, 5.408, 6.947], [6.735, 11.084, 4.605], [10.734, 10.868, 10.511], [9.358, 2.472, 4.914], [10.509, 7.498, 1.319], [3.211, 0.212, 4.565], [7.96, 5.204, 2.772], [5.893, 3.721, 10.502]], "O": [[0.516, 5.052, 5.751], [9.702, 10.513, 5.393], [5.615, 6.648, 6.581], [7.322, 3.437, 8.625], [9.69, 5.998, 7.508], [7.638, 6.951, 8.745], [8.746, 0.819, 3.279], [5.126, 1.412, 5.313], [8.097, 7.298, 1.631], [1.282, 3.009, 7.119], [10.702, 3.709, 9.477], [3.105, 5.41, 10.782], [3.456, 3.788, 5.232], [9.09, 3.182, 2.012], [9.279, 2.021, 10.864], [5.87, 5.45, 3.881], [7.407, 8.677, 3.972], [1.719, 10.073, 3.19], [4.238, 8.046, 2.079], [2.519, 7.12, 5.489], [4.568, 3.717, 8.453], [9.987, 6.777, 3.894], [5.497, 6.785, 10.068], [4.723, 9.817, 4.54], [1.391, 4.638, 3.456], [0.785, 9.262, 0.467], [7.7, 0.806, 8.74], [1.49, 1.014, 10.329], [8.236, 4.35, 4.898], [7.949, 1.303, 6.225], [3.929, 2.322, 11.12], [6.47, 10.822, 2.192], [6.173, 5.553, 0.915], [5.405, 10.484, 9.419], [3.632, 5.199, 2.037], [9.654, 3.402, 7.113], [9.414, 7.594, 10.488], [6.928, 8.879, 0.022], [8.474, 4.952, 11.015], [10.691, 5.187, 1.74], [8.748, 8.566, 6.763], [3.191, 0.991, 8.049], [8.657, 10.766, 0.672], [0.174, 0.835, 1.59], [8.793, 9.749, 9.085], [0.115, 8.139, 5.554], [9.693, 9.314, 2.846], [6.333, 2.58, 2.229], [10.202, 0.788, 8.113], [3.163, 10.862, 0.932], [1.861, 5.277, 8.408], [0.719, 1.591, 4.797], [0.715, 6.212, 11.05], [6.64, 1.287, 11.132], [3.173, 7.972, 8.152], [3.255, 1.893, 2.659], [1.176, 3.372, 0.62], [1.884, 10.3, 6.05], [1.495, 7.181, 2.473], [1.074, 10.036, 8.484], [6.656, 10.268, 6.905], [3.084, 8.091, 10.964], [0.428, 7.537, 8.429]], "Y": [[1.061, 0.72, 7.255], [10.934, 11.022, 3.47], [4.954, 0.961, 1.345], [4.684, 3.756, 3.337]]}}, "run_times": ["melt and quench on the learned potential PET-MAD-S 1.6 (with VASP's single points, to correct its pressure), 6 runs (99 to 102 atoms): 8,210 to 12,075 s each on 4 vCPUs (AMD EPYC).", "r²SCAN+rVV10 relaxation in VASP, 6 runs (99 to 102 atoms): 423 to 8,536 s each on 16 vCPUs (AMD EPYC, Intel Xeon).", "r²SCAN response to a field in VASP, 4 runs (99 to 102 atoms): 2,946 to 6,048 s each on 16 vCPUs (AMD EPYC, Intel Xeon).", "r²SCAN+rVV10 force constants in VASP, 4 runs (99 to 102 atoms): 989 to 5,699 s each on 16 vCPUs (AMD EPYC, Intel Xeon).", "r²SCAN+rVV10 elastic constants in VASP, 6 runs (99 to 102 atoms): 2,252 to 5,189 s each on 16 vCPUs (AMD EPYC, Intel Xeon).", "HSE06 levels in VASP, 4 runs (99 to 102 atoms): 387 to 619 s each on 16 vCPUs (AMD EPYC, Intel Xeon).", "r²SCAN optical spectrum in VASP, 4 runs (99 to 102 atoms): 773 to 1,973 s each on 16 vCPUs (AMD EPYC, Intel Xeon)."]}